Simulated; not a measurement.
{"formula": "SrPdIn4", "space_group": "Cmcm", "property": "shifts of the vibrations at Γ with pressure", "method": {"name": "harmonic modes at Γ, from force constants by perturbation theory in r²SCAN, in cells with 2% less and more volume, with the shape and atoms relaxed", "program": "The DFT code, with our own scripts for the modes and their slopes", "known_error": "In our only test on a metal, Sb, the slope was nearly twice the measured one, while in 14 insulators without moments, half of 62 measured slopes, all under 10 cm⁻¹ per GPa, were met within 0.4."}, "notes": ["A Grüneisen parameter is −d ln ν/d ln V, and a slope is that times the frequency over the bulk modulus, both at zero pressure and 0 K.", "Under 50 cm⁻¹ neither a Grüneisen parameter nor a slope counts as a value, since a small error in the forces can change them much.", "In our tests, two codes' Grüneisen parameters differed by up to 0.15 for lines above 170 cm⁻¹, and mostly by up to 0.4 for those from 90 to 150, and none under 90 was compared. For a line near 90 cm⁻¹ that pressure softens fast, they were −5.9 and −4.4.", "In our tests on 20 non-magnetic metals in r²SCAN, 1.5 times the k-points along each axis changed the highest line's Grüneisen parameter by 3% or less in 18, and by 10 and 14% in the other two.", "The k-points can move a metal's low modes far: in our tests a denser mesh raised one by half in one metal, and made a large imaginary one real in another."], "caution": "Some of these results are doubtful; see the notes after them.", "values": {"highest_mode_slope_cm-1_per_GPa": 5.4, "highest_mode_gruneisen_parameter": 1.68, "least_gruneisen_parameter_of_modes_from_50_cm-1": 1.1, "modes": [{"frequency_cm-1": 42, "symmetry": "B1u", "allowed_in": "infrared", "gruneisen_parameter": null, "slope_cm-1_per_GPa": null, "kinetic_energy_and_motion": "In 84%"}, {"frequency_cm-1": 50, "symmetry": "B3u", "allowed_in": "infrared", "gruneisen_parameter": null, "slope_cm-1_per_GPa": null, "kinetic_energy_and_motion": "In 81%, Pd 18%"}, {"frequency_cm-1": 58, "symmetry": "B2u", "allowed_in": "infrared", "gruneisen_parameter": 2.7, "slope_cm-1_per_GPa": 2.8, "kinetic_energy_and_motion": "In 97%"}, {"frequency_cm-1": 60, "symmetry": "B1u", "allowed_in": "infrared", "gruneisen_parameter": 2.1, "slope_cm-1_per_GPa": 2.3, "kinetic_energy_and_motion": "In 85%"}, {"frequency_cm-1": 60, "symmetry": "B3g", "allowed_in": "Raman", "gruneisen_parameter": 2.0, "slope_cm-1_per_GPa": 2.1, "kinetic_energy_and_motion": "In 78%, Sr 20%"}, {"frequency_cm-1": 61, "symmetry": "B1g", "allowed_in": "Raman", "gruneisen_parameter": 1.1, "slope_cm-1_per_GPa": 1.1, "kinetic_energy_and_motion": "In 62%, Pd 27%"}, {"frequency_cm-1": 67, "symmetry": "B1u", "allowed_in": "infrared", "gruneisen_parameter": 1.9, "slope_cm-1_per_GPa": 2.3, "kinetic_energy_and_motion": "In 99%"}, {"frequency_cm-1": 71, "symmetry": "Au", "allowed_in": "neither Raman nor infrared", "gruneisen_parameter": 2.3, "slope_cm-1_per_GPa": 3.0, "kinetic_energy_and_motion": "In 100%"}, {"frequency_cm-1": 73, "symmetry": "Ag", "allowed_in": "Raman", "gruneisen_parameter": 1.6, "slope_cm-1_per_GPa": 2.1, "kinetic_energy_and_motion": "In 44%, Pd 35%, Sr 21%"}, {"frequency_cm-1": 80, "symmetry": "B3g", "allowed_in": "Raman", "gruneisen_parameter": 1.1, "slope_cm-1_per_GPa": 1.6, "kinetic_energy_and_motion": "In 78%, Sr 17%"}, {"frequency_cm-1": 80, "symmetry": "B1g", "allowed_in": "Raman", "gruneisen_parameter": 2.1, "slope_cm-1_per_GPa": 3.0, "kinetic_energy_and_motion": "In 86%"}, {"frequency_cm-1": 84, "symmetry": "B3g", "allowed_in": "Raman", "gruneisen_parameter": 1.8, "slope_cm-1_per_GPa": 2.6, "kinetic_energy_and_motion": "In 70%, Pd 22%"}, {"frequency_cm-1": 90, "symmetry": "B1u", "allowed_in": "infrared", "gruneisen_parameter": 2.7, "slope_cm-1_per_GPa": 4.3, "kinetic_energy_and_motion": "In 68%, Sr 25%"}, {"frequency_cm-1": 94, "symmetry": "B2u", "allowed_in": "infrared", "gruneisen_parameter": 2.2, "slope_cm-1_per_GPa": 3.7, "kinetic_energy_and_motion": "In 83%"}, {"frequency_cm-1": 95, "symmetry": "Au", "allowed_in": "neither Raman nor infrared", "gruneisen_parameter": 2.0, "slope_cm-1_per_GPa": 3.4, "kinetic_energy_and_motion": "In 100%"}, {"frequency_cm-1": 97, "symmetry": "B3u", "allowed_in": "infrared", "gruneisen_parameter": 2.5, "slope_cm-1_per_GPa": 4.4, "kinetic_energy_and_motion": "In 86%"}, {"frequency_cm-1": 100, "symmetry": "Ag", "allowed_in": "Raman", "gruneisen_parameter": 1.5, "slope_cm-1_per_GPa": 2.7, "kinetic_energy_and_motion": "In 78%"}, {"frequency_cm-1": 102, "symmetry": "B2u", "allowed_in": "infrared", "gruneisen_parameter": 2.5, "slope_cm-1_per_GPa": 4.6, "kinetic_energy_and_motion": "In 95%"}, {"frequency_cm-1": 106, "symmetry": "B1g", "allowed_in": "Raman", "gruneisen_parameter": 2.2, "slope_cm-1_per_GPa": 4.2, "kinetic_energy_and_motion": "Sr 75%, Pd 25%"}, {"frequency_cm-1": 114, "symmetry": "B2g", "allowed_in": "Raman", "gruneisen_parameter": 1.4, "slope_cm-1_per_GPa": 2.9, "kinetic_energy_and_motion": "In 100%"}, {"frequency_cm-1": 116, "symmetry": "B3u", "allowed_in": "infrared", "gruneisen_parameter": 2.3, "slope_cm-1_per_GPa": 4.7, "kinetic_energy_and_motion": "Sr 63%, Pd 21%, In 16%"}, {"frequency_cm-1": 120, "symmetry": "B2u", "allowed_in": "infrared", "gruneisen_parameter": 1.9, "slope_cm-1_per_GPa": 4.0, "kinetic_energy_and_motion": "Sr 66%, In 24%"}, {"frequency_cm-1": 120, "symmetry": "B3g", "allowed_in": "Raman", "gruneisen_parameter": 1.9, "slope_cm-1_per_GPa": 4.1, "kinetic_energy_and_motion": "Sr 55%, In 42%"}, {"frequency_cm-1": 121, "symmetry": "Ag", "allowed_in": "Raman", "gruneisen_parameter": 1.6, "slope_cm-1_per_GPa": 3.4, "kinetic_energy_and_motion": "In 45%, Sr 41%"}, {"frequency_cm-1": 123, "symmetry": "B1u", "allowed_in": "infrared", "gruneisen_parameter": 2.1, "slope_cm-1_per_GPa": 4.5, "kinetic_energy_and_motion": "In 52%, Sr 45%"}, {"frequency_cm-1": 146, "symmetry": "B3u", "allowed_in": "infrared", "gruneisen_parameter": 2.0, "slope_cm-1_per_GPa": 5.2, "kinetic_energy_and_motion": "In 48%, Pd 45%"}, {"frequency_cm-1": 148, "symmetry": "Ag", "allowed_in": "Raman", "gruneisen_parameter": 1.7, "slope_cm-1_per_GPa": 4.4, "kinetic_energy_and_motion": "In 73%, Sr 26%"}, {"frequency_cm-1": 150, "symmetry": "B3g", "allowed_in": "Raman", "gruneisen_parameter": 2.1, "slope_cm-1_per_GPa": 5.7, "kinetic_energy_and_motion": "Pd 68%, In 32%"}, {"frequency_cm-1": 155, "symmetry": "B1u", "allowed_in": "infrared", "gruneisen_parameter": 2.0, "slope_cm-1_per_GPa": 5.6, "kinetic_energy_and_motion": "Pd 55%, In 42%"}, {"frequency_cm-1": 157, "symmetry": "B1g", "allowed_in": "Raman", "gruneisen_parameter": 1.9, "slope_cm-1_per_GPa": 5.4, "kinetic_energy_and_motion": "In 52%, Pd 36%"}, {"frequency_cm-1": 161, "symmetry": "B2u", "allowed_in": "infrared", "gruneisen_parameter": 1.7, "slope_cm-1_per_GPa": 5.0, "kinetic_energy_and_motion": "In 71%, Pd 23%"}, {"frequency_cm-1": 169, "symmetry": "B2u", "allowed_in": "infrared", "gruneisen_parameter": 1.4, "slope_cm-1_per_GPa": 4.2, "kinetic_energy_and_motion": "In 60%, Pd 31%"}, {"frequency_cm-1": 179, "symmetry": "Ag", "allowed_in": "Raman", "gruneisen_parameter": 1.68, "slope_cm-1_per_GPa": 5.4, "kinetic_energy_and_motion": "In 60%, Pd 40%"}], "bulk_modulus_GPa": 56, "percent_change_of_axes_for_1_percent_of_volume": {"a": 0.27, "b": 0.33, "c": 0.4}}, "structure": {"cell": {"a": 4.583, "b": 17.196, "c": 7.516}, "sites": [["Sr", "4c", 0, 0.3766, 0.25], ["Pd", "4c", 0, 0.7251, 0.25], ["In", "4a", 0, 0, 0], ["In", "4c", 0, 0.5697, 0.25], ["In", "8f", 0, 0.1851, 0.0511]], "relaxed_in": "r²SCAN", "starting_structure": "a calculated one from the Materials Project"}, "ground_state": {"method": "r²SCAN", "program": "dft", "energy_above_hull_meV_per_atom": 2, "magnetic_order": "none"}, "notes_on_the_results": {"notes": ["If it's really a metal, free electrons largely hide the infrared lines.", "A separate calculation of its harmonic spectrum, by frozen waves, found no imaginary mode at its own wavevectors."]}, "run_times": {"this_property": ["r²SCAN relaxation in a fixed cell, 8 runs (12 atoms, 360 k-points): from 18 s (2 steps) to 38 s (4 steps) on 16 vCPUs (AMD EPYC), summing to 3.7 min.", "r²SCAN DFPT Γ-point phonons with their ground state, 3 runs (12 atoms, 360 k-points): 41 to 51 min each on 16 vCPUs (AMD EPYC), summing to 2.3 h.", "Together these used 37 vCPU-hours."]}}